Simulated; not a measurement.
{"formula": "Co2Al5", "space_group": "P6_3/mmc", "property": "formation and cohesive energy", "units": {"formation energy": "eV per atom", "cohesive energy": "eV per atom"}, "notes": ["The measured volume is a single paper's, mostly at room temperature, and other papers' can differ from it by 1 or 2%.", "These energies are for 0 K, without zero-point motion, and without spin–orbit coupling unless their method names it.", "The starting structure is a measured one from the Crystallography Open Database, with 28 atoms in the primitive cell.", "Each ground state has the lowest of a few collinear magnetic orders, which needn't be the real crystal's.", "A method without structure_from relaxed the crystal itself. Its time sums all of its runs on this crystal, with any search of magnetic orders. A method with structure_from starts from that ground state, whose runs its time leaves out, and so does one with relaxed_again_from, which then relaxes the crystal by its own method. Runs on elements and free atoms, which many crystals share, are mostly left out too. Machines differ, so like runs' times can differ severalfold. K-points are counted before symmetry."], "calculated": {"the local density approximation": [{"method": "LDA", "program": "our DFT code", "notes": ["Its PAW files were made for PBE, and in tests two programs' LDA formation energies typically differed by 0.01 eV per atom, and by 0.02 in oxides."], "values": {"formation energy": -0.509}, "volume_above_measured_percent": -4.2, "magnetic_order": "none", "vCPU_hours": 0.81, "longest_run": "Our DFT code, LDA single point (56 atoms, 90 k-points, spin-polarised, light settings): 61 s on 16 vCPUs (AMD EPYC)"}], "GGAs": [{"method": "AM05", "program": "VASP 6.6.1", "values": {"formation energy": -0.459}, "volume_above_measured_percent": -1.7, "magnetic_order": "none"}, {"method": "BLYP", "program": "our DFT code", "values": {"formation energy": -0.482}, "volume_above_measured_percent": 4.4, "magnetic_order": "none", "vCPU_hours": 0.73, "longest_run": "Our DFT code, BLYP single point (28 atoms, 5×5×5 k-mesh, spin-polarised, light settings): 41 s on 4 vCPUs (Intel Xeon)"}, {"method": "PBE", "program": "our DFT code", "values": {"formation energy": -0.453}, "volume_above_measured_percent": 1.2, "magnetic_order": "none", "vCPU_hours": 0.83, "longest_run": "Our DFT code, PBE single point (28 atoms, 5×5×5 k-mesh, spin-polarised, light settings): 49 s on 4 vCPUs (Intel Xeon)"}, {"method": "PBEsol", "program": "our DFT code", "values": {"formation energy": -0.466}, "volume_above_measured_percent": -1.5, "magnetic_order": "none", "vCPU_hours": 0.7, "longest_run": "Our DFT code, PBEsol single point (28 atoms, 5×5×5 k-mesh, spin-polarised, light settings): 49 s on 4 vCPUs (Intel Xeon)"}, {"method": "revPBE", "program": "our DFT code", "values": {"formation energy": -0.438}, "volume_above_measured_percent": 2.8, "magnetic_order": "none", "vCPU_hours": 0.91, "longest_run": "Our DFT code, revPBE single point (56 atoms, 90 k-points, spin-polarised, light settings): 70 s on 16 vCPUs (AMD EPYC)"}, {"method": "RPBE", "program": "our DFT code", "values": {"formation energy": -0.433}, "volume_above_measured_percent": 3.3, "magnetic_order": "none", "vCPU_hours": 1.1, "longest_run": "Our DFT code, RPBE single point (28 atoms, 5×5×5 k-mesh, spin-polarised, light settings): 74 s on 4 vCPUs (Intel Xeon)"}], "GGAs with dispersion forces": [{"method": "BEEF-vdW", "program": "VASP 6.6.1", "values": {"formation energy": -0.435}, "volume_above_measured_percent": 1.3, "magnetic_order": "none"}, {"method": "optB86b-vdW", "program": "VASP 6.6.1", "values": {"formation energy": -0.459}, "volume_above_measured_percent": -0.1, "magnetic_order": "none"}, {"method": "optB88-vdW", "program": "VASP 6.6.1", "values": {"formation energy": -0.475}, "volume_above_measured_percent": 0.8, "magnetic_order": "none"}, {"method": "PBE+D3", "program": "our DFT code", "values": {"formation energy": -0.473}, "volume_above_measured_percent": -2.4, "magnetic_order": "none", "vCPU_hours": 0.87, "longest_run": "Our DFT code, PBE+D3 single point (56 atoms, 90 k-points, spin-polarised, light settings): 58 s on 16 vCPUs (AMD EPYC)"}, {"method": "rev-vdW-DF2", "program": "VASP 6.6.1", "values": {"formation energy": -0.466}, "volume_above_measured_percent": 0.1, "magnetic_order": "none"}, {"method": "revPBE+D3", "program": "our DFT code", "values": {"formation energy": -0.475}, "volume_above_measured_percent": -4.1, "magnetic_order": "none", "vCPU_hours": 0.98, "longest_run": "Our DFT code, revPBE+D3 single point (28 atoms, 5×5×5 k-mesh, spin-polarised, light settings): 70 s on 4 vCPUs (Intel Xeon)"}, {"method": "rVV10", "program": "VASP 6.6.1", "values": {"formation energy": -0.44}, "volume_above_measured_percent": 1.6, "magnetic_order": "none"}, {"method": "vdW-DF-cx", "program": "VASP 6.6.1", "values": {"formation energy": -0.456}, "volume_above_measured_percent": -0.5, "magnetic_order": "none"}, {"method": "vdW-DF2", "program": "VASP 6.6.1", "values": {"formation energy": -0.462}, "volume_above_measured_percent": 5.4, "magnetic_order": "none"}, {"method": "vdW-DF3-opt2", "program": "VASP 6.6.1", "values": {"formation energy": -0.468}, "volume_above_measured_percent": -0.3, "magnetic_order": "none"}], "meta-GGAs": [{"method": "LAK", "program": "VASP 6.6.1", "values": {"formation energy": -0.284}, "volume_above_measured_percent": 0.3, "magnetic_order": "none"}, {"method": "MS2", "program": "VASP 6.6.1", "values": {"formation energy": -0.367}, "volume_above_measured_percent": -1.3, "magnetic_order": "none", "notes_on_the_results": {"notes": ["Its formation energy is from ferromagnetic fcc Co (space group Fm-3m, not its usual form) and fcc Al (space group Fm-3m)."]}}, {"method": "OFR2", "program": "VASP 6.6.1", "notes": ["In our tests this functional took one or more elements, which it isn't run on, to energies that seem too low by over 0.1 eV per atom. A compound could do the same."], "values": {"formation energy": -0.454}, "volume_above_measured_percent": -1.8, "magnetic_order": "none"}, {"method": "revTPSS", "program": "VASP 6.6.1", "notes": ["In our tests this functional took one or more elements, which it isn't run on, to energies that seem too low by over 0.1 eV per atom. A compound could do the same."], "values": {"formation energy": -0.431}, "volume_above_measured_percent": -1.7, "magnetic_order": "none"}, {"method": "r²SCAN", "program": "our DFT code", "values": {"formation energy": -0.408, "cohesive energy": 4.32}, "volume_above_measured_percent": -1.4, "magnetic_order": "none", "vCPU_hours": 0.77, "longest_run": "Our DFT code, r²SCAN single point with band energies (28 atoms, 150 k-points, bands at 80 k-points): 1.8 min on 4 vCPUs (Intel Xeon)", "notes_on_the_results": {"notes": ["Its formation energy is from ferromagnetic fcc Co (space group Fm-3m, lower in r²SCAN than its usual form) and fcc Al (space group Fm-3m)."]}}, {"method": "r²SCAN", "program": "VASP 6.6.1", "values": {"formation energy": -0.41, "cohesive energy": 4.32}, "volume_above_measured_percent": -1.7, "magnetic_order": "none", "notes_on_the_results": {"notes": ["Its formation energy is from ferromagnetic fcc Co (space group Fm-3m, lower in r²SCAN than its usual form) and fcc Al (space group Fm-3m)."]}}, {"method": "r²SCAN+D3", "program": "our DFT code", "values": {"formation energy": -0.418}, "volume_above_measured_percent": -2.9, "magnetic_order": "none", "vCPU_hours": 1.0, "longest_run": "Our DFT code, r²SCAN+D3 single point (56 atoms, 90 k-points, spin-polarised, light settings): 56 s on 16 vCPUs (AMD EPYC)"}, {"method": "r²SCAN+D4", "program": "our DFT code", "values": {"formation energy": -0.415}, "volume_above_measured_percent": -2.4, "magnetic_order": "none", "vCPU_hours": 1.1, "longest_run": "Our DFT code, r²SCAN+D4 single point (56 atoms, 90 k-points, spin-polarised, light settings): 57 s on 16 vCPUs (AMD EPYC)"}, {"method": "r²SCAN+rVV10", "program": "our DFT code", "values": {"formation energy": -0.4, "cohesive energy": 4.5}, "volume_above_measured_percent": -1.9, "magnetic_order": "none", "vCPU_hours": 1.1, "longest_run": "Our DFT code, r²SCAN+rVV10 single point (56 atoms, 90 k-points, spin-polarised, light settings): 74 s on 16 vCPUs (Intel Xeon)", "notes_on_the_results": {"notes": ["Its formation energy is from ferromagnetic fcc Co (space group Fm-3m, lower in r²SCAN+rVV10 than its usual form) and fcc Al (space group Fm-3m)."]}}], "hybrid functionals": [{"method": "B3LYP", "program": "our DFT code", "values": {"formation energy": -0.413}, "volume_above_measured_percent": 0.4, "magnetic_order": "none", "vCPU_hours": 12, "longest_run": "Our DFT code, B3LYP relaxation (28 atoms, 4×4×4 k-mesh, 5 steps): 16 min on 16 vCPUs (Intel Xeon)"}, {"method": "HSE06", "program": "our DFT code", "values": {"formation energy": -0.308}, "volume_above_measured_percent": -2.1, "magnetic_order": "none", "vCPU_hours": 8.9, "longest_run": "Our DFT code, HSE06 relaxation (28 atoms, 4×4×4 k-mesh, 5 steps): 12 min on 16 vCPUs (Intel Xeon)"}, {"method": "HSE06+D3", "program": "our DFT code", "values": {"formation energy": -0.35}, "volume_above_measured_percent": -6.2, "magnetic_order": "none", "vCPU_hours": 11, "longest_run": "Our DFT code, HSE06+D3 single point (28 atoms, 4×4×4 k-mesh, spin-polarised): 9.3 min on 32 vCPUs (Intel Xeon)"}, {"method": "HSEsol", "program": "our DFT code", "values": {"formation energy": -0.348}, "volume_above_measured_percent": -3.8, "magnetic_order": "none", "vCPU_hours": 8.0, "longest_run": "Our DFT code, HSEsol relaxation (28 atoms, 4×4×4 k-mesh, 5 steps): 7.3 min on 16 vCPUs (AMD EPYC)"}, {"method": "PBE0", "program": "our DFT code", "values": {"formation energy": -0.331}, "volume_above_measured_percent": -2.3, "magnetic_order": "none", "vCPU_hours": 13, "longest_run": "Our DFT code, PBE0 relaxation (28 atoms, 4×4×4 k-mesh, 4 steps): 16 min on 16 vCPUs (Intel Xeon)"}, {"method": "r²SCAN0", "program": "our DFT code", "notes": ["Its formation energy is from hcp Co (space group P6_3/mmc, antiferromagnetic in the lowest state that our search found in r²SCAN0, unlike the real metal) and fcc Al (space group Fm-3m)."], "values": {"formation energy": -0.249}, "volume_above_measured_percent": -2.9, "magnetic_order": "ferromagnetic", "vCPU_hours": 43, "longest_run": "Our DFT code, r²SCAN0 relaxation (28 atoms, 4×4×4 k-mesh, spin-polarised, 4 steps): 35 min on 32 vCPUs (Intel Xeon)"}, {"method": "r²SCANh", "program": "our DFT code", "values": {"formation energy": -0.356}, "volume_above_measured_percent": -2.4, "magnetic_order": "none", "vCPU_hours": 9.4, "longest_run": "Our DFT code, r²SCANh single point (28 atoms, 4×4×4 k-mesh, spin-polarised): 10 min on 32 vCPUs (AMD EPYC)"}]}, "without_a_value": [{"methods": ["SCAN in VASP"], "why": "Our set-up doesn't run it."}, {"methods": ["PBE+U in our DFT code"], "why": "Our set-up doesn't run it: PBE+U's Hubbard U and elements' energies were fitted to oxides, and don't hold in an alloy."}]}